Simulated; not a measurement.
{"formula": "Fe2P2O7", "space_group": "P-1", "property": "altermagnetism and spin splitting", "method": {"name": "r²SCAN+U (U = 2.5 eV on Fe)", "program": "dft", "known_error": "Its classing of a given order agreed with a second analysis for all 137 antiferromagnets in our tests, so it is as sure as the calculated order and structure."}, "notes": ["The remaining notes are on the crystal's structure and ground state.", "In our tests on oxides, the gap in r²SCAN with a U missed measured ones by 0.5 eV on average, and was about as often too wide as too narrow.", "r²SCAN+U can choose the wrong magnetic order, or give one to a crystal that really has none."], "values": {"is_altermagnet": false, "largest_spin_moment_within_a_sphere_μB": 3.43}, "structure": {"cell": {"a": 4.503, "b": 5.253, "c": 5.525, "alpha": 103.7, "beta": 97.93, "gamma": 99.09}, "sites": [["Fe", "2i", 0.4826, 0.318, 0.6991], ["P", "2i", 0.0914, 0.784, 0.7868], ["O", "1a", 0, 0, 0], ["O", "2i", 0.2126, 0.3812, 0.3699], ["O", "2i", 0.2757, 0.9351, 0.6355], ["O", "2i", 0.2786, 0.6223, 0.9195]], "relaxed_in": "r²SCAN+U (U = 2.5 eV on Fe)", "starting_structure": "a measured one from the Crystallography Open Database"}, "ground_state": {"method": "r²SCAN+U", "program": "dft", "energy_above_hull_meV_per_atom": 0, "magnetic_order": "antiferromagnetic"}, "notes_on_the_results": {"notes": ["In the calculated order, spins are parallel out to 3.39 Å, and opposed in all of the Fe–Fe pairs at 3.58 Å and in none at 4.50 Å. The real crystal's pattern can be another.", "It isn't an altermagnet, since a translation takes one spin's atoms to the other's, which makes the two spins' bands the same at every k-point. None of the orders that were searched is one."]}}